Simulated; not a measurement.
{"series": "H beside O on the N site of Al₀.₂₅Ga₀.₇₅N in a stack of Si₃N₄ on the polar faces of Al₀.₂₅Ga₀.₇₅N, by its depth at interface 1, the metal face, (0001), of Al₀.₂₅Ga₀.₇₅N under Si₃N₄", "what_changes": "its depth, and with it the local bonds and strain, which differ from site to site", "about": "These values are gathered from the members' own records, and the series may have further members that aren't given here. A pair of members is compared in the methods that have both. The methods disagree on it if two put it in opposite orders, each by more than any stated margin, and it's otherwise too close to tell if one is within that margin. Signs are counted likewise. A percentage is null where the mean size is within the margin. Agreement between methods doesn't show that they're right.", "quantities": [{"quantity": "the binding energy against the free atoms or radicals, in eV, with the Fermi level at mid-gap in Al₀.₂₅Ga₀.₇₅N", "methods_and_checks": ["Plane-wave PAW DFT, with waves that fade out about a cutoff of 510 eV and end at 561, the one k-point (¼, ¼, ¼) and 0.01 eV of Gaussian smearing. The meta-GGA r²SCAN and the screened hybrid HSE06 each relaxed all the atoms, at a fixed lattice. The learned potential PET-MAD proposed the forms. Each defect is in its lowest held charge, and a group such as OH is whole unless a note says otherwise. A layer's band edges are calculated apart, in the same functional on a k-mesh, and lined up by the potential at its inner atoms. They are the bulk material's, and lack a thin layer's confinement, though a monolayer's are those of the lone sheet. A crystal's have r²SCAN's shift from spin–orbit coupling, which nothing else has, and a glass's lie in the tails of its bands. Against 10 measured activation energies of H₂'s reaction with dangling bonds and of the H's loss, with zero-point terms, HSE06 was 0.35 eV off on average (16% of their size). That missed our marks, but beat predicting no change between like cases. The others' mean misses were: HISS 0.36 eV (17%), r²SCAN 0.39 eV (18%). At the Si and Ge of a channel, its barriers counted from H₂ in the gas were on average 0.33 eV too low (21%), and its energies to free an H atom 0.48 eV too high (18%). Some of the measured barriers count from H₂ dissolved in the oxide, which could move that first error by 0.1 eV (6%) either way. Those are all in Si, SiGe, SiC or SiO₂, and no other material's, passivant's or step's energy was checked. r²SCAN's anharmonic X–H stretches were on average 2.6% from 12 measured ones, some of them on free surfaces. That failed our check, as it did no better between like cases than predicting no change. Against 10 measured levels of dangling bonds at Si and SiC under SiO₂, HSE06 was 0.58 eV off on average (28% of the gap). That failed our check, as it did no better between like cases than predicting no change. On Si its +1/0 levels were on average 0.31 eV too low (28%), and its 0/−1 levels 0.13 eV too high (12%). On SiC those of a C adatom over a second-layer C, which may not be the measured centre, were 2.01 eV too high (62%). On the hollow site, which was tried afterwards, its +1/0 level was 0.43 eV too low (13%), and its 0/−1 level 0.92 eV too high (28%). Against 46 measured levels of main-group defects in bulk crystals, placed in the middle of such stacks' channels, HSE06 gave a value for 43, and was 0.13 eV off on average (7% of the gap). That missed our marks, but beat predicting no change between like cases. Against 24 measured levels of transition metals placed likewise, HSE06 was 0.18 eV off on average (13% of the gap). That passed our check. Against 9 measured levels in insulators, which are less surely assigned, HSE06 gave a value for 7, and was 0.54 eV off on average (8% of the insulator's calculated gap), mostly too low. That missed our marks, but beat predicting no change between like cases. Against 36 measured valence offsets at insulators, HSE06 was 0.73 eV off on average (36% of their size), mostly too low. That missed our marks, but beat predicting no change between like cases. HSE06's isotropic hyperfine couplings were a median of 22% from 9 measured ones. That missed our marks, but beat predicting no change between like cases. For Si₃N₄ on the polar faces of Al₀.₂₅Ga₀.₇₅N, the HSE06 barrier for holes from Al₀.₂₅Ga₀.₇₅N into amorphous Si₃N₄, at its (0001) face, is 0.83 eV (19% of the latter layer's calculated gap) under one laboratory's measurement. For Si₃N₄ on the polar faces of Al₀.₂₅Ga₀.₇₅N, the HSE06 barrier for electrons from Al₀.₂₅Ga₀.₇₅N into amorphous Si₃N₄, at its (0001) face, is 0.70 eV (94%) over one laboratory's measurement. At the nitride's K centre (a dangling bond on Si with three N behind it), HSE06 had the neutral's spin on that Si, as measured, at 6 of 6 sites, and the measured negative U at 2 of 6 sites (with no value at 1). The mean of its two levels was 1.22 eV too low (27% of the gap). This is no independent check. "], "members": [{"member": "at a depth of 1.4 Å (N133, which was bonded to four Ga)", "note": "At mid-gap HSE06 has the charge +1 when bare, and +2 with the passivant. With the passivant: In charge +1 the atoms ended in different forms in HSE06 and r²SCAN, so part of their difference is one of structure.", "HSE06": 2.77, "HISS": 2.79, "r²SCAN": 2.65}, {"member": "at a depth of 4.1 Å (N104, which was bonded to four Ga)", "note": "At mid-gap HSE06 has the charge +1 when bare, and +2 with the passivant. In HSE06's charge +2 and 0 the passivant isn't bonded to O293, as it is in the rest. A level between the two sorts moves the passivant, which may have a barrier.", "HSE06": 0.93, "HISS": 0.89, "r²SCAN": 0.82}, {"member": "at a depth of 6.5 Å (N63, which was bonded to two Al and two Ga)", "note": "At mid-gap HSE06 has the charge +1 when bare, and +2 with the passivant. In HSE06's charge +2 and 0 the passivant isn't bonded to O293, as it is in the rest. A level between the two sorts moves the passivant, which may have a barrier.", "HSE06": 1.85, "HISS": 1.89, "r²SCAN": 1.68}], "agreement": {"margin": 0.05, "all methods": {"on_each_member's_sign": {"agree": 3, "disagree": 0}, "on_each_pair's_order": {"agree": 3, "disagree": 0}}, "HISS against HSE06": {"on_each_member's_sign": {"agree": 3, "disagree": 0}, "on_each_pair's_order": {"agree": 3, "disagree": 0}, "mean_difference": 0.00667, "mean_absolute_difference_as_percent_of_the_mean_size": 1.8, "mean_absolute_difference_in_changes_between_members_as_percent_of_their_mean_size": 4.3}, "r²SCAN against HSE06": {"on_each_member's_sign": {"agree": 3, "disagree": 0}, "on_each_pair's_order": {"agree": 3, "disagree": 0}, "mean_difference": -0.133, "mean_absolute_difference_as_percent_of_the_mean_size": 7.2, "mean_absolute_difference_in_changes_between_members_as_percent_of_their_mean_size": 3.3}}}, {"quantity": "the energy that passivation takes up, in eV, with atoms exchanged with their elements and the Fermi level at mid-gap in Al₀.₂₅Ga₀.₇₅N", "methods_and_checks": ["Plane-wave PAW DFT, with waves that fade out about a cutoff of 510 eV and end at 561, the one k-point (¼, ¼, ¼) and 0.01 eV of Gaussian smearing. The meta-GGA r²SCAN and the screened hybrid HSE06 each relaxed all the atoms, at a fixed lattice. The learned potential PET-MAD proposed the forms. Each defect is in its lowest held charge, and a group such as OH is whole unless a note says otherwise. A layer's band edges are calculated apart, in the same functional on a k-mesh, and lined up by the potential at its inner atoms. They are the bulk material's, and lack a thin layer's confinement, though a monolayer's are those of the lone sheet. A crystal's have r²SCAN's shift from spin–orbit coupling, which nothing else has, and a glass's lie in the tails of its bands. Against 10 measured activation energies of H₂'s reaction with dangling bonds and of the H's loss, with zero-point terms, HSE06 was 0.35 eV off on average (16% of their size). That missed our marks, but beat predicting no change between like cases. The others' mean misses were: HISS 0.36 eV (17%), r²SCAN 0.39 eV (18%). At the Si and Ge of a channel, its barriers counted from H₂ in the gas were on average 0.33 eV too low (21%), and its energies to free an H atom 0.48 eV too high (18%). Some of the measured barriers count from H₂ dissolved in the oxide, which could move that first error by 0.1 eV (6%) either way. Those are all in Si, SiGe, SiC or SiO₂, and no other material's, passivant's or step's energy was checked. r²SCAN's anharmonic X–H stretches were on average 2.6% from 12 measured ones, some of them on free surfaces. That failed our check, as it did no better between like cases than predicting no change. Against 10 measured levels of dangling bonds at Si and SiC under SiO₂, HSE06 was 0.58 eV off on average (28% of the gap). That failed our check, as it did no better between like cases than predicting no change. On Si its +1/0 levels were on average 0.31 eV too low (28%), and its 0/−1 levels 0.13 eV too high (12%). On SiC those of a C adatom over a second-layer C, which may not be the measured centre, were 2.01 eV too high (62%). On the hollow site, which was tried afterwards, its +1/0 level was 0.43 eV too low (13%), and its 0/−1 level 0.92 eV too high (28%). Against 46 measured levels of main-group defects in bulk crystals, placed in the middle of such stacks' channels, HSE06 gave a value for 43, and was 0.13 eV off on average (7% of the gap). That missed our marks, but beat predicting no change between like cases. Against 24 measured levels of transition metals placed likewise, HSE06 was 0.18 eV off on average (13% of the gap). That passed our check. Against 9 measured levels in insulators, which are less surely assigned, HSE06 gave a value for 7, and was 0.54 eV off on average (8% of the insulator's calculated gap), mostly too low. That missed our marks, but beat predicting no change between like cases. Against 36 measured valence offsets at insulators, HSE06 was 0.73 eV off on average (36% of their size), mostly too low. That missed our marks, but beat predicting no change between like cases. HSE06's isotropic hyperfine couplings were a median of 22% from 9 measured ones. That missed our marks, but beat predicting no change between like cases. For Si₃N₄ on the polar faces of Al₀.₂₅Ga₀.₇₅N, the HSE06 barrier for holes from Al₀.₂₅Ga₀.₇₅N into amorphous Si₃N₄, at its (0001) face, is 0.83 eV (19% of the latter layer's calculated gap) under one laboratory's measurement. For Si₃N₄ on the polar faces of Al₀.₂₅Ga₀.₇₅N, the HSE06 barrier for electrons from Al₀.₂₅Ga₀.₇₅N into amorphous Si₃N₄, at its (0001) face, is 0.70 eV (94%) over one laboratory's measurement. At the nitride's K centre (a dangling bond on Si with three N behind it), HSE06 had the neutral's spin on that Si, as measured, at 6 of 6 sites, and the measured negative U at 2 of 6 sites (with no value at 1). The mean of its two levels was 1.22 eV too low (27% of the gap). This is no independent check. "], "members": [{"member": "at a depth of 1.4 Å (N133, which was bonded to four Ga)", "note": "At mid-gap HSE06 has the charge +1 when bare, and +2 with the passivant. With the passivant: In charge +1 the atoms ended in different forms in HSE06 and r²SCAN, so part of their difference is one of structure.", "HSE06": -0.51, "HISS": -0.53, "r²SCAN": -0.31}, {"member": "at a depth of 4.1 Å (N104, which was bonded to four Ga)", "note": "At mid-gap HSE06 has the charge +1 when bare, and +2 with the passivant. In HSE06's charge +2 and 0 the passivant isn't bonded to O293, as it is in the rest. A level between the two sorts moves the passivant, which may have a barrier.", "HSE06": 1.34, "HISS": 1.37, "r²SCAN": 1.52}, {"member": "at a depth of 6.5 Å (N63, which was bonded to two Al and two Ga)", "note": "At mid-gap HSE06 has the charge +1 when bare, and +2 with the passivant. In HSE06's charge +2 and 0 the passivant isn't bonded to O293, as it is in the rest. A level between the two sorts moves the passivant, which may have a barrier.", "HSE06": 0.41, "HISS": 0.38, "r²SCAN": 0.66}], "agreement": {"margin": 0.05, "all methods": {"on_each_member's_sign": {"agree": 3, "disagree": 0}, "on_each_pair's_order": {"agree": 3, "disagree": 0}}, "HISS against HSE06": {"on_each_member's_sign": {"agree": 3, "disagree": 0}, "on_each_pair's_order": {"agree": 3, "disagree": 0}, "mean_difference": -0.00667, "mean_absolute_difference_as_percent_of_the_mean_size": 3.5, "mean_absolute_difference_in_changes_between_members_as_percent_of_their_mean_size": 3.2}, "r²SCAN against HSE06": {"on_each_member's_sign": {"agree": 3, "disagree": 0}, "on_each_pair's_order": {"agree": 3, "disagree": 0}, "mean_difference": 0.21, "mean_absolute_difference_as_percent_of_the_mean_size": 27.9, "mean_absolute_difference_in_changes_between_members_as_percent_of_their_mean_size": 3.8}}}, {"quantity": "the level +2/+1 with the passivant, in eV over the valence edge of Al₀.₂₅Ga₀.₇₅N"}, {"quantity": "the level +2/0 with the passivant, in eV over the valence edge of Al₀.₂₅Ga₀.₇₅N"}, {"quantity": "the level +1/0 with the passivant, in eV over the valence edge of Al₀.₂₅Ga₀.₇₅N"}]}